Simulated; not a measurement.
{"material": "amorphous Sn₅₇Ga₃₄Ge₉ oxide", "family": "amorphous oxide semiconductors", "design": {"base": "Sn", "second": "Ga", "second_percent": 34, "third": "Ge", "third_percent": 9, "fourth": null, "fourth_percent": 0}, "nominal_atomic_percent": {"Ga": 12.01, "Ge": 3.18, "O": 64.66, "Sn": 20.14}, "method": "One cell of this glass, which learned potentials quenched from the melt and DFT then relaxed. One cell's values scatter about the glass's. Springs kept the hot anions from pairing. So fast a quench leaves more disorder than a real glass has, and the composition may really crystallise or unmix. VASP then calculated the cells in r²SCAN+rVV10 at one k-point, without spin. A cell counts as relaxed if no force is over 0.15 eV/Å. A learned potential proposes how the ions follow a strain or a field, and directions in which it slides are pinned. That can leave one cell's modulus a fifth too high. The moduli are Voigt's averages, an upper bound. Neighbours are counted within 1.32 times the cation's usual distance to its three nearest anions, and their means are over the cations. The mean bond length averages each kind of bond's median. The formation energy is from the elements' crystals and molecules, whose runs had their own cutoff and k-meshes, with no correction. The electrons' responses are plain r²SCAN's. ε∞ is from our DFT code, by perturbation theory on a 3×3×3 mesh, with the cells as VASP had relaxed them. The ions' part of κ is VASP's, with Born charges from a finite field at one k-point. The spectrum is VASP's, of independent electrons on a 3×3×3 mesh, with the empty bands raised by HSE06's shift. Tauc's line is fitted where α is 30,000 to 200,000 per cm, and no gap is given where it ends well below the cells' lowest transitions. The index is at 633 nm, from our DFT code's ε∞, with that spectrum's dispersion.", "check_against_measurements": {"summary": "Against measurements on dense films and bulk glasses of oxides and oxynitrides, this method's mean error, and its root-mean-square error in a change, were: density 1% low and 5% (45 cases); Young's modulus 18% low and 21% (29 cases); index 1% high and 3% (34 cases); dielectric constant κ 3% low and 37% (76 cases); Tauc gap 13% low and 23% (31 cases, and 1 with no value). Over amorphous materials of all sorts, they were 1% high and 2% for 50 bond lengths, and 1% high and 13% for 53 coordination numbers. No formation energy or thermal conductivity was compared. Those cases had ε∞ from VASP's finite field at one k-point, so the index and κ with our DFT code's ε∞ haven't been compared with measurements.", "properties": {"density": {"bar": "met", "least_change_taken_as_resolved": "12%"}, "Young's modulus": {"bar": "missed, with an error in a change of 21% (23% among films), against a bar of 11% and 64% for predicting no change", "least_change_taken_as_resolved": "26%"}, "refractive index": {"bar": "missed, with an error in a change of 4.1% among films, against a bar of 3.5% and 19% for predicting no change", "least_change_taken_as_resolved": "7%"}, "dielectric constant κ": {"bar": "missed, with an error in a change of 37% (45% among films), against a bar of 15% and 90% for predicting no change", "least_change_taken_as_resolved": "57%"}, "mean bond length": {"bar": "missed, with an error in a change of 2.7% among films, against a bar of 2% and 22% for predicting no change", "least_change_taken_as_resolved": "4%"}, "mean coordination number": {"bar": "missed, with an error in a change of 13% (15% among films), against a bar of 10% and 69% for predicting no change", "least_change_taken_as_resolved": "17%"}}}, "atoms_in_the_cell": {"Ga": 12, "Ge": 3, "O": 64, "Sn": 20}, "density_g_per_cm3": 6.046, "youngs_modulus_gpa": 123.424, "mean_coordination": 5.457, "mean_bond_length_angstrom": 2.007, "formation_energy_ev_per_atom": -1.795, "static_dielectric_constant": 13.039, "refractive_index": 2.056, "bulk_modulus_gpa": 106.648, "shear_modulus_gpa": 47.212, "electronic_dielectric_constant": 4.05, "hse06_gap_between_levels_at_gamma_ev": 2.555, "failures": [], "structure_from_the_learned_potential": {"cubic_cell_side_angstrom": 10.705, "positions_angstrom": {"Ga": [[2.7, 8.246, 6.219], [8.749, 8.404, 4.725], [2.734, 4.397, 6.793], [1.686, 1.635, 6.753], [9.648, 8.282, 10.656], [2.28, 4.855, 3.735], [1.075, 9.908, 4.413], [6.283, 0.844, 3.247], [9.506, 1.564, 5.15], [6.385, 2.011, 6.366], [4.888, 3.514, 2.151], [6.229, 4.749, 10.286]], "Ge": [[10.539, 8.536, 7.077], [5.736, 8.556, 4.802], [4.668, 9.457, 10.031]], "O": [[6.747, 6.748, 7.441], [0.665, 3.573, 0.626], [8.506, 7.621, 9.355], [10.375, 8.992, 5.294], [7.205, 4.561, 3.934], [4.299, 4.047, 3.938], [3.07, 6.216, 2.763], [5.477, 8.746, 8.6], [2.149, 8.298, 4.448], [1.608, 5.163, 5.471], [2.283, 0.493, 5.138], [9.343, 4.819, 6.644], [0.025, 1.472, 9.356], [4.543, 8.433, 6.052], [10.316, 4.696, 9.358], [9.034, 7.506, 6.715], [4.994, 6.054, 9.827], [3.398, 4.02, 1.201], [8.907, 6.65, 4.061], [2.754, 7.751, 0.823], [9.726, 3.338, 4.351], [2.948, 9.418, 9.706], [1.867, 3.041, 3.472], [2.561, 2.14, 10.263], [2.23, 5.715, 10.112], [4.792, 0.501, 10.167], [1.108, 0.64, 1.145], [5.756, 9.616, 3.376], [3.216, 2.703, 6.151], [7.561, 10.508, 9.028], [5.738, 5.228, 1.462], [5.388, 1.322, 4.859], [0.207, 7.17, 0.645], [7.188, 9.044, 5.727], [5.728, 1.476, 7.987], [5.404, 8.642, 0.662], [6.386, 2.574, 2.374], [0.575, 5.715, 3.244], [0.432, 9.267, 9.808], [0.253, 7.109, 8.214], [3.51, 4.026, 8.547], [7.91, 4.895, 9.707], [2.653, 0.865, 8.127], [6.238, 3.797, 6.513], [3.865, 1.68, 2.399], [10.595, 0.679, 3.869], [8.925, 9.804, 0.656], [6.02, 6.888, 4.134], [10.618, 1.233, 6.592], [8.283, 2.266, 9.584], [0.6, 9.235, 2.651], [9.371, 9.729, 7.69], [7.818, 7.364, 1.284], [2.922, 7.291, 7.925], [9.253, 1.973, 1.51], [8.473, 9.435, 3.171], [5.589, 2.985, 10.296], [8.149, 1.485, 6.544], [7.979, 1.322, 3.965], [1.241, 3.445, 7.562], [8.595, 4.544, 1.667], [1.441, 9.276, 7.072], [6.733, 0.385, 1.378], [4.172, 5.663, 6.344]], "Sn": [[9.376, 3.565, 0.024], [1.52, 3.943, 9.474], [9.073, 5.934, 8.243], [4.113, 2.143, 8.865], [1.385, 7.438, 2.416], [7.104, 9.165, 1.654], [4.847, 6.835, 7.934], [8.278, 3.023, 2.962], [1.537, 0.262, 9.806], [7.508, 6.037, 2.64], [6.69, 1.22, 10.19], [1.665, 7.623, 9.678], [2.051, 2.398, 1.555], [9.217, 0.973, 8.184], [10.224, 5.219, 4.949], [5.655, 5.018, 5.149], [3.479, 1.916, 4.364], [7.523, 8.701, 7.881], [3.754, 5.997, 0.813], [9.983, 0.051, 2.086]]}}, "structure_relaxed_by_dft": {"cubic_cell_side_angstrom": 10.694, "positions_angstrom": {"Ga": [[2.69, 8.232, 6.215], [8.734, 8.383, 4.73], [2.74, 4.397, 6.796], [1.693, 1.62, 6.749], [9.615, 8.256, 10.651], [2.299, 4.86, 3.74], [1.076, 9.904, 4.398], [6.274, 0.845, 3.237], [9.497, 1.561, 5.146], [6.372, 2.007, 6.362], [4.889, 3.511, 2.139], [6.224, 4.752, 10.276]], "Ge": [[10.532, 8.525, 7.064], [5.724, 8.56, 4.8], [4.66, 9.443, 10.024]], "O": [[6.733, 6.736, 7.402], [0.662, 3.574, 0.635], [8.477, 7.602, 9.331], [10.364, 8.997, 5.286], [7.199, 4.551, 3.916], [4.302, 4.052, 3.937], [3.083, 6.229, 2.767], [5.468, 8.726, 8.593], [2.14, 8.279, 4.438], [1.608, 5.17, 5.48], [2.288, 0.493, 5.129], [9.338, 4.791, 6.635], [0.012, 1.452, 9.359], [4.532, 8.443, 6.05], [10.31, 4.689, 9.344], [9.027, 7.48, 6.684], [4.985, 6.056, 9.815], [3.389, 4.035, 1.201], [8.899, 6.633, 4.04], [2.745, 7.762, 0.831], [9.724, 3.339, 4.343], [2.941, 9.398, 9.689], [1.867, 3.039, 3.479], [2.558, 2.146, 10.26], [2.232, 5.72, 10.114], [4.778, 0.5, 10.169], [1.118, 0.639, 1.147], [5.735, 9.609, 3.366], [3.229, 2.699, 6.154], [7.536, 10.488, 9.016], [5.743, 5.243, 1.463], [5.379, 1.318, 4.854], [0.198, 7.145, 0.65], [7.175, 9.055, 5.733], [5.717, 1.485, 7.994], [5.399, 8.614, 0.665], [6.396, 2.573, 2.358], [0.582, 5.711, 3.239], [0.42, 9.257, 9.809], [0.246, 7.099, 8.205], [3.525, 4.039, 8.545], [7.903, 4.885, 9.681], [2.657, 0.858, 8.132], [6.251, 3.804, 6.506], [3.867, 1.683, 2.395], [10.596, 0.689, 3.854], [8.902, 9.799, 0.651], [6.026, 6.895, 4.127], [10.611, 1.221, 6.591], [8.272, 2.262, 9.566], [0.584, 9.22, 2.636], [9.359, 9.705, 7.693], [7.82, 7.359, 1.264], [2.906, 7.268, 7.917], [9.238, 1.964, 1.495], [8.455, 9.413, 3.169], [5.577, 2.985, 10.313], [8.135, 1.473, 6.541], [7.974, 1.312, 3.957], [1.251, 3.427, 7.572], [8.59, 4.538, 1.65], [1.443, 9.284, 7.077], [6.713, 0.381, 1.369], [4.172, 5.662, 6.329]], "Sn": [[9.374, 3.55, 0.017], [1.527, 3.955, 9.474], [9.059, 5.919, 8.227], [4.104, 2.148, 8.87], [1.381, 7.429, 2.409], [7.094, 9.156, 1.658], [4.838, 6.823, 7.923], [8.278, 3.018, 2.956], [1.537, 0.255, 9.801], [7.51, 6.026, 2.618], [6.678, 1.219, 10.177], [1.652, 7.619, 9.67], [2.05, 2.405, 1.558], [9.2, 0.959, 8.174], [10.218, 5.222, 4.946], [5.67, 5.029, 5.144], [3.48, 1.921, 4.363], [7.504, 8.689, 7.868], [3.761, 6.015, 0.822], [9.975, 0.053, 2.073]]}}, "run_times": ["r²SCAN response to a field in our DFT code, 4 runs (99 atoms): 26 to 32 s each on one H100."]}